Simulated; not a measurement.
{"formula": "Ni2As2O7", "space_group": "P1", "property": "a calculation that gave no result", "of": {"calculation": "magnetocrystalline anisotropy", "settings": {"functional": "r2SCAN", "self-consistent": false}}, "method": {"name": "magnetocrystalline anisotropy, for the crystal as relaxed in r²SCAN+U (U = 2.4 eV on Ni)", "program": "dft"}, "notes": ["The remaining notes are on the crystal's structure and ground state.", "In our tests on oxides of divalent Mn or Ni, the gap in r²SCAN with a U was mostly too narrow, by up to 1.8 eV.", "r²SCAN+U can choose the wrong magnetic order, or give one to a crystal that really has none."], "structure": {"cell": {"a": 5.294, "b": 7.582, "c": 10.19, "alpha": 72.62, "beta": 75.91, "gamma": 84.98}, "sites": [["Ni", "1a", 0, 0, 0], ["Ni", "1a", 0.1284, 0.6005, 0.2111], ["Ni", "1a", 0.279, 0.7129, 0.6582], ["Ni", "1a", 0.4384, 0.3354, 0.8722], ["Ni", "1a", 0.6323, 0.3612, 0.3342], ["Ni", "1a", 0.7847, 0.9499, 0.5443], ["As", "1a", 0.1902, 0.1659, 0.2259], ["As", "1a", 0.2452, 0.1407, 0.6584], ["As", "1a", 0.548, 0.7819, 0.9005], ["As", "1a", 0.5685, 0.7994, 0.3106], ["As", "1a", 0.8567, 0.5075, 0.5628], ["As", "1a", 0.8785, 0.4155, 0.9872], ["O", "1a", 0.0022, 0.6994, 0.5557], ["O", "1a", 0.0336, 0.3303, 0.6489], ["O", "1a", 0.0837, 0.9769, 0.6336], ["O", "1a", 0.1285, 0.513, 0.8534], ["O", "1a", 0.1627, 0.2074, 0.0559], ["O", "1a", 0.2702, 0.7853, 0.0219], ["O", "1a", 0.2879, 0.122, 0.821], ["O", "1a", 0.3479, 0.3384, 0.2384], ["O", "1a", 0.3862, 0.975, 0.2235], ["O", "1a", 0.4152, 0.6116, 0.3169], ["O", "1a", 0.5206, 0.8333, 0.7307], ["O", "1a", 0.5251, 0.188, 0.5349], ["O", "1a", 0.5418, 0.8256, 0.471], ["O", "1a", 0.5541, 0.4804, 0.6655], ["O", "1a", 0.6, 0.5413, 0.9341], ["O", "1a", 0.7487, 0.2241, 0.9739], ["O", "1a", 0.8064, 0.8709, 0.9142], ["O", "1a", 0.8681, 0.4713, 0.1384], ["O", "1a", 0.8698, 0.8316, 0.2074], ["O", "1a", 0.8774, 0.4878, 0.4006], ["O", "1a", 0.9045, 0.121, 0.342]], "relaxed_in": "r²SCAN+U (U = 2.4 eV on Ni)", "starting_structure": "a measured one from the Crystallography Open Database"}, "ground_state": {"method": "r²SCAN+U", "program": "dft", "energy_above_hull_meV_per_atom": 25, "magnetic_order": "antiferromagnetic"}, "notes_on_the_results": {"notes": ["The anisotropy is not settled, since the spins' response to spin–orbit coupling comes out unstable. An unstable response may be the method's fault, or the calculated collinear order may be no minimum."]}, "run_times": {"this_calculation": ["r²SCAN single point with force-theorem magnetic anisotropy, stopped by an error, 3 runs (66 atoms, 16 k-points, spin-polarised): 10 to 13 min each on 16 vCPUs (AMD EPYC), summing to 34 min."]}}